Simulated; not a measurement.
{"formula": "Nb12InGa3", "space_group": "Pmmm", "property": "orbital make-up of the electronic states", "method": {"name": "r²SCAN, with Löwdin's projections of the states", "program": "our DFT code", "known_error": "In our tests on 61 crystals, our DFT code and VASP agreed within 0.05 eV on a centre and 1 point on a share nine times in ten, but another choice of orbitals often changes a share by 10 to 60% of itself, and typically moves a centre by 0.1 eV, or by 0.3 for an early metal's d and 0.7 for a metal's p."}, "notes": ["Our DFT code projects the states on free atoms' orbitals, made orthogonal by Löwdin's method, and our own script averages over energy, so counts and shares are approximate.", "A shell's centre is the mean energy of the middle 80% of its filled states, over all its element's atoms, and its marks are the means around their 10% and 90% points. Its count includes its share of the bonds, so a formally empty shell has one too.", "Energies are from the Fermi level, and states are counted down to −17 eV. A shell may have gaps between its marks, so its centre is a mean and needn't be a level. Weight in a distant band can pull a mark far out, and the centre too.", "Densities of states are of both spins, and are converged to about 5%, except beside narrow peaks and in dips. Those at the Fermi level are averaged over about 0.1 eV, so beside a steep edge they take in its tail.", "The rest of the states lies in shells that aren't named, such as most elements' outer s, or in no orbital, as between the atoms. Most metals' empty p shells aren't projected on, so their neighbours' counts and shares take in part of that weight.", "These states are calculated without spin–orbit coupling, which would split In 5p."], "structure": {"cell": {"a": 5.19, "b": 5.212, "c": 10.394}, "sites": [["Nb", "2i", 0.239, 0, 0], ["Nb", "2j", 0.2581, 0, 0.5], ["Nb", "2r", 0, 0.5, 0.1312], ["Nb", "2r", 0, 0.5, 0.3766], ["Nb", "4v", 0.5, 0.2477, 0.2578], ["In", "1f", 0.5, 0.5, 0], ["Ga", "1h", 0.5, 0.5, 0.5], ["Ga", "2q", 0, 0, 0.2497]], "relaxed_in": "r²SCAN", "starting_structure": "a calculated one from the Alexandria database"}, "values": {"filled_shells": {"Nb 4d": {"electrons_per_atom": 4.2, "centre_eV": -1.86, "lower_mark_eV": -4.1, "upper_mark_eV": -0.3}, "In 5s": {"electrons_per_atom": 1.0, "centre_eV": -6.55, "lower_mark_eV": -7.4, "upper_mark_eV": -3.5}, "In 5p": {"electrons_per_atom": 2.3, "centre_eV": -2.63, "lower_mark_eV": -4.3, "upper_mark_eV": -0.8}, "Ga 4s": {"electrons_per_atom": 1.0, "centre_eV": -7.05, "lower_mark_eV": -7.8, "upper_mark_eV": -4.1}, "Ga 4p": {"electrons_per_atom": 2.3, "centre_eV": -2.68, "lower_mark_eV": -4.3, "upper_mark_eV": -0.8}}, "states_at_the_fermi_level_per_eV_per_atom": 1.37, "mean_states_per_eV_per_atom_in_ranges_from_the_fermi_level": {"−1.5 to 0 eV": 0.92, "−0.3 to 0 eV": 1.11, "0 to 0.3 eV": 1.39, "0 to 1.5 eV": 0.6}, "shares_at_the_fermi_level_percent": {"Nb 4d": 84, "Ga 4p": 6, "In 5p": 2, "Ga 4s": 1, "the rest": 8}, "states_at_the_fermi_level_per_eV_per_atom_of_its_element": {"Nb 4d": 1.53, "In 5s": 0.032, "In 5p": 0.48, "Ga 4s": 0.048, "Ga 4p": 0.42}}, "ground_state": {"method": "r²SCAN", "program": "our DFT code", "energy_above_hull_meV_per_atom": 45, "magnetic_order": "none"}, "notes_on_the_results": {"notes": ["Within 1.5 eV of the Fermi level the density of states, per eV and atom and averaged over about 0.1 eV, is highest (1.46) at −0.45 eV. It stays above half of that from −0.68 to +0.33 eV. Within 1.5 eV of the Fermi level it is lowest (0.28) at +0.70 eV."]}, "run_times": {"this_property": ["Our DFT code, r²SCAN single point with density of states (16 atoms, 196 k-points, 1,183-point k-mesh for the density of states): 47 s on 16 vCPUs (AMD EPYC)."]}}